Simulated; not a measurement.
{"formula": "BaCa2Te3", "space_group": "P-3m1", "property": "Seebeck coefficient against doping and temperature", "of": {"carriers": "holes"}, "method": {"name": "Boltzmann equation at a constant relaxation time, on r²SCAN's bands with spin–orbit coupling and without rVV10", "program": "The DFT code and BoltzTraP2 26.3.1", "known_error": "In our only tests with gaps over 1 eV in r²SCAN, on three oxides and TiCoSb, whose gaps reach 2.2 eV, it fell short of all 14 measured coefficients, typically by a third. Our checks add no k-points between the lines that a note describes, so a value can occasionally be off by several times what they show, above all where many bands cross near an edge, as in a supercell."}, "notes": ["Each mass is that of one parabolic band with as many holes and the same conductivity or Seebeck coefficient.", "The values without an axis are for grains of all orientations side by side.", "While one sign of carrier conducts, the coefficient depends on how the relaxation time changes with energy, and not on its length. The second set of values has scattering in proportion to the density of states, which in doped crystals missed measurements by more, nearly always falling short, and sometimes had the wrong sign.", "The highest power factor is sought among the dopings of 10¹⁷ to 10²¹ per cm³ that give the coefficient the carriers' own sign, and leave the Fermi level within 0.5 eV of the gap.", "Doping only moves the Fermi level in the static crystal's bands, which is crude at 10²¹ per cm³. Phonon drag and polarons are left out, and whether the crystal can be so doped or so heated isn't calculated.", "The remaining notes are on the crystal's structure and ground state.", "The gap in r²SCAN+rVV10 is typically 20 to 30% too narrow, by our tests.", "With spin–orbit coupling a gap in r²SCAN+rVV10 is usually too narrow, so it needn't be nearer the real one than the gap without."], "structure": {"cell": {"a": 4.638, "c": 11.419}, "sites": [["Ba", "1a", 0, 0, 0], ["Ca", "2d", "1/3", "2/3", 0.3439], ["Te", "1b", 0, 0, 0.5], ["Te", "2d", "1/3", "2/3", 0.8104]], "relaxed_in": "r²SCAN+rVV10", "starting_structure": "a calculated one from the Alexandria database"}, "values": {"net_doping_per_cm3": [1e+18, 1e+19, 1e+20, 1e+21], "seebeck_coefficient_microvolt_per_K": {"300 K": [422, 238, 100, 21], "600 K": [541, 346, 169, 45], "900 K": [602, 405, 217, 70]}, "seebeck_coefficient_with_scattering_by_density_of_states_microvolt_per_K": {"300 K": [331, 153, 55, -3], "600 K": [453, 261, 105, 1], "900 K": [520, 325, 146, 11]}, "seebeck_coefficient_by_axis_microvolt_per_K": {"a": {"300 K": [435, 250, 102, 27], "600 K": [548, 352, 172, 53], "900 K": [608, 411, 222, 78]}, "c": {"300 K": [403, 221, 96, 10], "600 K": [528, 334, 164, 29], "900 K": [591, 395, 208, 51]}}, "conductivity_over_relaxation_time_1e18_per_ohm_m_s": {"300 K": [0.056, 0.54, 4.9, 33], "600 K": [0.049, 0.49, 4.6, 31], "900 K": [0.044, 0.44, 4.2, 29]}, "conductivity_over_relaxation_time_by_axis_1e18_per_ohm_m_s": {"a": {"300 K": [0.049, 0.49, 4.8, 34], "600 K": [0.047, 0.47, 4.5, 33], "900 K": [0.043, 0.43, 4.2, 31]}, "c": {"300 K": [0.069, 0.64, 5.0, 32], "600 K": [0.053, 0.52, 4.7, 29], "900 K": [0.045, 0.45, 4.2, 26]}}, "undoped_seebeck_coefficient_microvolt_per_K": {"900 K": -242}, "undoped_seebeck_coefficient_with_scattering_by_density_of_states_microvolt_per_K": {"900 K": -26}, "undoped_seebeck_coefficient_by_axis_microvolt_per_K": {"a": {"900 K": -258}, "c": {"900 K": -211}}, "undoped_conductivity_over_relaxation_time_1e18_per_ohm_m_s": {"900 K": 0.00059}, "undoped_conductivity_over_relaxation_time_by_axis_1e18_per_ohm_m_s": {"a": {"900 K": 0.00059}, "c": {"900 K": 0.00058}}, "undoped_carriers_of_each_sign_per_cm3": {"900 K": 5200000000000000.0}, "fermi_level_below_the_valence_band_top_eV": {"300 K": [-0.05, 0.01, 0.12, 0.4], "600 K": [-0.18, -0.06, 0.09, 0.39], "900 K": [-0.33, -0.15, 0.05, 0.37]}, "conductivity_mass_in_electron_masses": {"300 K": [0.51, 0.52, 0.58, 0.84], "600 K": [0.57, 0.58, 0.61, 0.9], "900 K": [0.64, 0.64, 0.67, 0.97]}, "seebeck_mass_in_electron_masses": {"300 K": [0.57, 0.62, 0.77, 0.71], "600 K": [0.72, 0.73, 0.79, 0.76], "900 K": [0.78, 0.78, 0.8, 0.8]}, "highest_power_factor_over_relaxation_time_1e10_W_per_m_K2_s": {"300 K": 4.9, "600 K": 14, "900 K": 22}, "doping_at_that_power_factor_per_cm3": {"300 K": 8e+19, "600 K": 2e+20, "900 K": 2e+20}, "seebeck_coefficient_at_that_power_factor_microvolt_per_K": {"300 K": 110, "600 K": 136, "900 K": 153}, "gap_of_these_bands_eV": 1.53}, "ground_state": {"method": "r²SCAN+rVV10", "program": "dft", "energy_above_hull_meV_per_atom": 25, "magnetic_order": "none"}, "notes_on_the_results": {"notes": ["The bands have a gap of 1.53 eV, against a gap of 1.77 eV without spin–orbit coupling.", "Within 0.3 eV of their top, the valence bands have maxima at Γ (one valley) and at Γ (one valley, 0.06 eV lower).", "The sums count the calculated bands' states within 1.2 eV of the band edges, with BoltzTraP2's limit on the Fermi function's argument (fd._FD_XMAX) set to 60. For the second set, our script finds the mean squared velocity at each energy in bins of 0.005 meV, on up to eight randomly shifted k-meshes.", "BoltzTraP2 interpolated the bands from 500 k-points that symmetry leaves distinct, and misses further points near the edges by about 1 meV. The crystal's lattice planes lie up to 11.4 Å apart, so each k-point near a band edge was put on a line of 12 across the zone, at right angles to those planes. As a check, the sums were repeated with lines of half as many, and with a Fourier series that is smoother from one line to the next, each time with other random shifts. That changes the given tables of Seebeck coefficients and conductivities by 5% or less, with a coefficient's size taken as at least 86 μV/K and at most 500.", "The undoped values hang on the gap, and the coefficient above all on the assumption that electrons and holes have the same relaxation time. At 900 K they hold only for a perfect crystal, since a real one's defects can outnumber so few carriers. At 300 and 600 K so few carriers cross the gap that they aren't given."]}, "run_times": {"this_property": ["r²SCAN single point, 2 runs (6 atoms): 5 s (50 k-points) and 10 s (243 k-points) on 4 vCPUs (AMD EPYC).", "r²SCAN single point with band energies, 2 runs (6 atoms, 50 k-points): 7 s (bands at 20 k-points) and 12 s (bands at 52 k-points) on 4 vCPUs (AMD EPYC).", "r²SCAN+SOC single point with band energies, 3 runs (6 atoms, 50 k-points): from 9 s (bands at 31 k-points) to 19 s (bands at 113 k-points) on 16 vCPUs, summing to 40 s.", "r²SCAN+SOC single point with band energies, 2 runs (6 atoms, 50 k-points, bands at 153 k-points): 1.8 to 1.9 min each on 4 vCPUs (Intel Xeon).", "BoltzTraP2, band interpolation and Boltzmann transport, 3 runs (6 atoms, 8 bands): from 10 s (401 irreducible k-points) to 11 s (500 irreducible k-points) on 4 vCPUs (AMD EPYC), summing to 32 s.", "BoltzTraP2, band interpolation and search for valleys (6 atoms, 8 bands, 200 irreducible k-points): 3 s on 4 vCPUs (AMD EPYC).", "Together these used 30 vCPU-minutes."]}}